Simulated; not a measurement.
{"formula": "WMoSe4", "space_group": "P-6m2", "property": "point defect", "of": {"defect": "W vacancy"}, "method": {"name": "HSE06 supercell at one k-point, with the atoms held where r²SCAN+rVV10 left them after a search in PBEsol, and corrected for its size", "program": "VASP 6.6.1, with our DFT code for the band gap and the permittivities, our DFT code for the search for higher spins, and pydefect 0.10.1 for the correction", "known_error": "This sort of defect wasn't checked systematically, but donors' levels deeper than 0.1 eV were 0.3 eV from measured ones on average, and anion vacancies' 0.5 eV."}, "notes": ["Charges from +2 to −4 were calculated, in a supercell of 54 atoms whose images lie 9.9 Å apart. There, at one mean-value k-point, away from Γ, VASP relaxed 43 defect structures with PBEsol, and then, with r²SCAN+rVV10, the best at each charge that the defect held. A relaxation stops, often at its first step in the second functional, once it is predicted to gain under 4 meV more in the first or 8 meV in the second, and that gain is counted. One that runs out of steps may have up to 50 meV left. The size correction (after Kumagai and Oba) uses a static permittivity of 6.6 to 15.5 by axis."], "caution": "Some of these results are doubtful; see the notes after them.", "values": {"host_band_gap_eV": 1.42, "stable_charges": [1, 0, -1, -2], "transition_levels": [{"charges": "+1/0", "above_valence_band_eV": 0.11, "below_conduction_band_eV": 1.31}, {"charges": "0/-1", "above_valence_band_eV": 0.61, "below_conduction_band_eV": 0.81}, {"charges": "-1/-2", "above_valence_band_eV": 1.22, "below_conduction_band_eV": 0.2}]}, "structure": {"cell": {"a": 3.302, "c": 13.122}, "sites": [["W", "1a", 0, 0, 0], ["Mo", "1d", "1/3", "2/3", 0.5], ["Se", "2g", 0, 0, 0.3736], ["Se", "2h", "1/3", "2/3", 0.1269]], "relaxed_in": "r²SCAN+rVV10", "starting_structure": "a calculated one from the Alexandria database"}, "ground_state": {"method": "r²SCAN+rVV10", "program": "our DFT code", "energy_above_hull_meV_per_atom": 1, "magnetic_order": "none"}, "notes_on_the_results": {"notes": ["VASP then ran HSE06 on six of the defect's structures and on the perfect cell, with the atoms held. Those are the states that were stable in r²SCAN or might become so, and the hybrid hasn't tested any other charge. The valence-band top is the perfect cell's highest level, moved by r²SCAN's step from its k-point to the true top, and the gap of 1.4 eV is HSE06's by our DFT code. These values leave out spin–orbit coupling, which narrows the ground state's gap by 0.06 eV.", "As the Fermi level rises through the gap, the defect's charge goes from +1 to 0, then −1, then −2. (+1/0) lies 0.11 eV above the valence-band top and 1.31 eV below the conduction-band bottom. (0/−1) lies 0.61 eV above the valence-band top and 0.81 eV below the conduction-band bottom. (−1/−2) lies 1.22 eV above the valence-band top and 0.20 eV below the conduction-band bottom.", "Counting from the valence-band top, the study from r²SCAN+rVV10's energies, in the same gap, has (+1/0) at 0.05 eV; (0/−1) at 0.59 eV; (−1/−2) at 1.03 eV; (−2/−3) at 1.32 eV. Not all of that study's levels are settled.", "At a charge of −2, its 6 nearest Se (at first 2.53 Å away) move by up to 0.2 Å outwards and 0.4 Å inwards. At a charge of −1, with three unpaired electrons and 69% of the atoms' spin on three W and two Se, its 6 nearest Se (at first 2.53 Å away) move about 0.05 Å inwards. At a charge of 0, with two unpaired electrons and 73% of the atoms' spin on three Se and two W, its 6 nearest Se (at first 2.53 Å away) move by up to 0.2 Å outwards and 0.3 Å inwards. At a charge of +1, with three unpaired electrons, its 6 nearest Se (at first 2.53 Å away) move about 0.05 Å inwards.", "Where a closed shell's last filled and first empty orbitals lay close in energy and were at least partly localised, our DFT code relaxed it in r²SCAN+rVV10 both without spin and as a triplet. For the charge of −2, where they lay 0.33 eV apart, the triplet was then relaxed in VASP too, and there it lies 0.02 eV higher than the closed shell. So the spin at −2 is unsure in r²SCAN+rVV10. Our DFT code then ran HSE06 on both spins, each held at its own structure in r²SCAN+rVV10. In HSE06 the triplet at −2 is 0.02 eV higher than the closed shell. That is too near for HSE06 to settle the spin. No state with opposed spins and no net moment was sought.", "At a charge of −2 or above, the vacancy's holes can bond the anions around it in many ways. So further starting structures brought those anions together, or moved one towards the empty site. The most promising new structures, if any, were also relaxed in r²SCAN+rVV10, and count where it finds them clearly lower. A still lower one isn't ruled out. That near the conduction-band bottom, and at so high a charge, (−1/−2) may not lie in the gap at all, given the error of the correction for the cell's size. Not every starting structure settled in the search for a distortion that traps a hole at a charge of −2, so a lower state at a charge of −1 may have been missed.", "Each charge's spin was chosen at a k-point that splits degenerate levels, and in PBEsol unless another came close there or a triplet was run as above, so a higher one may be the true one.", "In r²SCAN another spin lay about as low at a charge of 0, −1 and −3. The hybrid wasn't run with that spin, so such a charge may be more stable than it seems here.", "The level (+1/0) lies so near the valence-band top that the charge +1 may not be stable.", "The remaining notes are on the crystal's structure and ground state.", "At its size, the gap in r²SCAN+rVV10 is typically 20 to 40% too narrow, by our tests, and can be under half the real one."]}, "run_times": {"this_property": ["Our DFT code, r²SCAN single point, 2 runs (6 atoms): 7 s (98 k-points) and 10 s (363 k-points) on 4 vCPUs (AMD EPYC).", "Our DFT code, r²SCAN single point with band energies, 3 runs (6 atoms): from 7 s (98 k-points, bands at 70 k-points) to 16 s (98 k-points, bands at 18 k-points) on 4 vCPUs, summing to 30 s.", "Our DFT code, HSE06 single point with band energies (6 atoms, 128 k-points, bands at 2 k-points): 35 s on 16 vCPUs (AMD EPYC).", "Our DFT code, r²SCAN DFPT Γ-point phonons, permittivity and Born charges with their ground state (6 atoms, 300 k-points, further k-points of its own for the field's response): 34 s on 16 vCPUs (AMD EPYC).", "pydefect, finite-size charge corrections, 54 runs: 2 to 4 s each on 4 vCPUs, summing to 2.5 min.", "Our DFT code, r²SCAN+rVV10 relaxation of a supercell's atoms, to compare its spins, 2 runs (53 atoms, 1 k-point): 84 s (2 steps) and 8.8 min (spin-polarised, 4 steps) on 4 vCPUs (Intel Xeon).", "Our DFT code, HSE06 single point of a supercell, to compare its spins, 2 runs (53 atoms, 1 k-point): 88 s and 11 min (spin-polarised) on 4 vCPUs (Intel Xeon).", "Its runs, timed or not, include those on the perfect crystal, and the semilocal search for the defect's structures."]}}